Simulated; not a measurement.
{"formula": "Rb2S5", "space_group": "P2_12_12_1", "property": "infrared spectrum", "method": {"name": "r²SCAN+rVV10, from the harmonic vibrations at Γ and the Born charges, with the response to a field in r²SCAN", "program": "dft", "known_error": "In our tests of r²SCAN on 200 measured infrared and Raman lines of 41 crystals, half of the frequencies were within 1.6% and nine in ten within 7%, soft ones worst, but no intensity was compared with a measurement."}, "notes": ["By symmetry, the optical modes are 21A, seen in Raman spectra alone; and 20B1 + 20B2 + 20B3, seen in both Raman and infrared spectra.", "Only a few kinds of bond are examined in naming a mode's motion, so it may also stretch others.", "The lines are at their harmonic, transverse frequencies. Stability away from Γ wasn't calculated. Intensities are areas, averaged over directions and for a mole of the formula as it's written. A relative one has the largest as 100, and is null where symmetry forbids the line. Brackets give the direction of the field that is absorbed. Only the main shares of the kinetic energy are given.", "The remaining notes are on the crystal's structure and ground state.", "The gap in r²SCAN+rVV10 is typically 20 to 30% too narrow, by our tests."], "caution": "The crystal's structure or ground state is in some doubt; see the notes after the results.", "structure": {"cell": {"a": 6.551, "b": 6.833, "c": 17.374}, "sites": [["Rb", "4a", 0.0783, 0.2532, 0.1607], ["Rb", "4a", 0.1108, 0.4192, 0.5152], ["S", "4a", 0.05, 0.7567, 0.1574], ["S", "4a", 0.0585, 0.6121, 0.8042], ["S", "4a", 0.0711, 0.3705, 0.8771], ["S", "4a", 0.088, 0.9212, 0.5233], ["S", "4a", 0.25, 0.8285, 0.8486]], "relaxed_in": "r²SCAN+rVV10", "starting_structure": "a measured one from the Crystallography Open Database"}, "values": {"infrared_active_lines": 60, "strongest_line_cm-1": 488, "its_intensity_km_per_mol": 97.6, "total_intensity_km_per_mol": 496, "highest_polar_longitudinal_frequency_cm-1": 505, "lines": [{"frequency_cm-1": 23, "symmetry": "B1 (∥ c)", "relative_intensity": 0, "raman_active": true, "kinetic_energy": "Rb 65%, S 35%"}, {"frequency_cm-1": 24, "symmetry": "A", "relative_intensity": null, "raman_active": true, "kinetic_energy": "Rb 56%, S 44%"}, {"frequency_cm-1": 34, "symmetry": "A", "relative_intensity": null, "raman_active": true, "kinetic_energy": "S 60%, Rb 40%"}, {"frequency_cm-1": 41, "symmetry": "B2 (∥ b)", "relative_intensity": 4, "raman_active": true, "kinetic_energy": "S 66%, Rb 34%"}, {"frequency_cm-1": 41, "symmetry": "B1 (∥ c)", "relative_intensity": 0, "raman_active": true, "kinetic_energy": "Rb 55%, S 45%"}, {"frequency_cm-1": 48, "symmetry": "B2 (∥ b)", "relative_intensity": 2, "raman_active": true, "kinetic_energy": "S 51%, Rb 49%"}, {"frequency_cm-1": 48, "symmetry": "B3 (∥ a)", "relative_intensity": 0, "raman_active": true, "kinetic_energy": "S 55%, Rb 45%"}, {"frequency_cm-1": 50, "symmetry": "A", "relative_intensity": null, "raman_active": true, "kinetic_energy": "Rb 71%, S 29%"}, {"frequency_cm-1": 50, "symmetry": "B3 (∥ a)", "relative_intensity": 2, "raman_active": true, "kinetic_energy": "Rb 76%, S 24%"}, {"frequency_cm-1": 53, "symmetry": "B2 (∥ b)", "relative_intensity": 0, "raman_active": true, "kinetic_energy": "Rb 71%, S 29%"}, {"frequency_cm-1": 53, "symmetry": "B1 (∥ c)", "relative_intensity": 0, "raman_active": true, "kinetic_energy": "S 91%"}, {"frequency_cm-1": 55, "symmetry": "B3 (∥ a)", "relative_intensity": 1, "raman_active": true, "kinetic_energy": "S 58%, Rb 42%"}, {"frequency_cm-1": 56, "symmetry": "B3 (∥ a)", "relative_intensity": 0, "raman_active": true, "kinetic_energy": "S 51%, Rb 49%"}, {"frequency_cm-1": 58, "symmetry": "A", "relative_intensity": null, "raman_active": true, "kinetic_energy": "Rb 64%, S 36%"}, {"frequency_cm-1": 61, "symmetry": "A", "relative_intensity": null, "raman_active": true, "kinetic_energy": "Rb 53%, S 47%"}, {"frequency_cm-1": 63, "symmetry": "B1 (∥ c)", "relative_intensity": 5, "raman_active": true, "kinetic_energy": "Rb 71%, S 29%"}, {"frequency_cm-1": 63, "symmetry": "B2 (∥ b)", "relative_intensity": 2, "raman_active": true, "kinetic_energy": "Rb 84%, S 16%"}, {"frequency_cm-1": 65, "symmetry": "A", "relative_intensity": null, "raman_active": true, "kinetic_energy": "Rb 88%"}, {"frequency_cm-1": 66, "symmetry": "B1 (∥ c)", "relative_intensity": 4, "raman_active": true, "kinetic_energy": "S 73%, Rb 27%"}, {"frequency_cm-1": 69, "symmetry": "B2 (∥ b)", "relative_intensity": 2, "raman_active": true, "kinetic_energy": "S 81%, Rb 19%"}, {"frequency_cm-1": 69, "symmetry": "B3 (∥ a)", "relative_intensity": 4, "raman_active": true, "kinetic_energy": "Rb 73%, S 27%"}, {"frequency_cm-1": 71, "symmetry": "B2 (∥ b)", "relative_intensity": 1, "raman_active": true, "kinetic_energy": "Rb 58%, S 42%"}, {"frequency_cm-1": 73, "symmetry": "A", "relative_intensity": null, "raman_active": true, "kinetic_energy": "S 59%, Rb 41%"}, {"frequency_cm-1": 74, "symmetry": "B3 (∥ a)", "relative_intensity": 4, "raman_active": true, "kinetic_energy": "Rb 77%, S 23%"}, {"frequency_cm-1": 75, "symmetry": "B1 (∥ c)", "relative_intensity": 2, "raman_active": true, "kinetic_energy": "Rb 87%"}, {"frequency_cm-1": 76, "symmetry": "B2 (∥ b)", "relative_intensity": 0, "raman_active": true, "kinetic_energy": "Rb 85%"}, {"frequency_cm-1": 76, "symmetry": "B3 (∥ a)", "relative_intensity": 1, "raman_active": true, "kinetic_energy": "Rb 57%, S 43%"}, {"frequency_cm-1": 77, "symmetry": "A", "relative_intensity": null, "raman_active": true, "kinetic_energy": "S 64%, Rb 36%"}, {"frequency_cm-1": 82, "symmetry": "B3 (∥ a)", "relative_intensity": 14, "raman_active": true, "kinetic_energy": "S 70%, Rb 30%"}, {"frequency_cm-1": 83, "symmetry": "B1 (∥ c)", "relative_intensity": 14, "raman_active": true, "kinetic_energy": "S 53%, Rb 47%"}, {"frequency_cm-1": 85, "symmetry": "A", "relative_intensity": null, "raman_active": true, "kinetic_energy": "Rb 62%, S 38%"}, {"frequency_cm-1": 88, "symmetry": "B1 (∥ c)", "relative_intensity": 1, "raman_active": true, "kinetic_energy": "Rb 87%"}, {"frequency_cm-1": 93, "symmetry": "B2 (∥ b)", "relative_intensity": 2, "raman_active": true, "kinetic_energy": "S 54%, Rb 46%"}, {"frequency_cm-1": 106, "symmetry": "B3 (∥ a)", "relative_intensity": 3, "raman_active": true, "kinetic_energy": "S 81%, Rb 19%"}, {"frequency_cm-1": 106, "symmetry": "A", "relative_intensity": null, "raman_active": true, "kinetic_energy": "S 85%, Rb 15%"}, {"frequency_cm-1": 113, "symmetry": "B1 (∥ c)", "relative_intensity": 9, "raman_active": true, "kinetic_energy": "S 70%, Rb 30%"}, {"frequency_cm-1": 115, "symmetry": "B2 (∥ b)", "relative_intensity": 21, "raman_active": true, "kinetic_energy": "S 79%, Rb 21%"}, {"frequency_cm-1": 123, "symmetry": "A", "relative_intensity": null, "raman_active": true, "kinetic_energy": "S 78%, Rb 22%"}, {"frequency_cm-1": 123, "symmetry": "B3 (∥ a)", "relative_intensity": 37, "raman_active": true, "kinetic_energy": "S 73%, Rb 27%"}, {"frequency_cm-1": 123, "symmetry": "B1 (∥ c)", "relative_intensity": 2, "raman_active": true, "kinetic_energy": "S 80%, Rb 20%", "motion": "turns S₅ groups"}, {"frequency_cm-1": 124, "symmetry": "B2 (∥ b)", "relative_intensity": 0, "raman_active": true, "kinetic_energy": "S 77%, Rb 23%", "motion": "turns S₅ groups"}, {"frequency_cm-1": 125, "symmetry": "B3 (∥ a)", "relative_intensity": 7, "raman_active": true, "kinetic_energy": "S 84%, Rb 16%", "motion": "turns S₅ groups"}, {"frequency_cm-1": 126, "symmetry": "A", "relative_intensity": null, "raman_active": true, "kinetic_energy": "S 81%, Rb 19%"}, {"frequency_cm-1": 132, "symmetry": "B1 (∥ c)", "relative_intensity": 6, "raman_active": true, "kinetic_energy": "S 84%, Rb 16%"}, {"frequency_cm-1": 133, "symmetry": "B2 (∥ b)", "relative_intensity": 32, "raman_active": true, "kinetic_energy": "S 82%, Rb 18%"}, {"frequency_cm-1": 140, "symmetry": "B1 (∥ c)", "relative_intensity": 18, "raman_active": true, "kinetic_energy": "S 82%, Rb 18%"}, {"frequency_cm-1": 142, "symmetry": "B2 (∥ b)", "relative_intensity": 3, "raman_active": true, "kinetic_energy": "S 82%, Rb 18%"}, {"frequency_cm-1": 142, "symmetry": "A", "relative_intensity": null, "raman_active": true, "kinetic_energy": "S 85%", "motion": "bends S₅ groups"}, {"frequency_cm-1": 143, "symmetry": "B3 (∥ a)", "relative_intensity": 0, "raman_active": true, "kinetic_energy": "S 86%", "motion": "bends S₅ groups"}, {"frequency_cm-1": 147, "symmetry": "A", "relative_intensity": null, "raman_active": true, "kinetic_energy": "S 86%"}, {"frequency_cm-1": 149, "symmetry": "B1 (∥ c)", "relative_intensity": 14, "raman_active": true, "kinetic_energy": "S 88%"}, {"frequency_cm-1": 149, "symmetry": "B2 (∥ b)", "relative_intensity": 12, "raman_active": true, "kinetic_energy": "S 84%, Rb 16%"}, {"frequency_cm-1": 154, "symmetry": "B3 (∥ a)", "relative_intensity": 0, "raman_active": true, "kinetic_energy": "S 81%, Rb 19%"}, {"frequency_cm-1": 176, "symmetry": "B3 (∥ a)", "relative_intensity": 2, "raman_active": true, "kinetic_energy": "S 97%", "motion": "bends S₅ groups"}, {"frequency_cm-1": 177, "symmetry": "B1 (∥ c)", "relative_intensity": 10, "raman_active": true, "kinetic_energy": "S 97%", "motion": "bends S₅ groups"}, {"frequency_cm-1": 178, "symmetry": "A", "relative_intensity": null, "raman_active": true, "kinetic_energy": "S 96%", "motion": "bends S₅ groups"}, {"frequency_cm-1": 181, "symmetry": "B2 (∥ b)", "relative_intensity": 0, "raman_active": true, "kinetic_energy": "S 96%", "motion": "bends S₅ groups"}, {"frequency_cm-1": 251, "symmetry": "A", "relative_intensity": null, "raman_active": true, "kinetic_energy": "S 100%", "motion": "bends S₅ groups"}, {"frequency_cm-1": 253, "symmetry": "B3 (∥ a)", "relative_intensity": 0, "raman_active": true, "kinetic_energy": "S 100%", "motion": "bends S₅ groups"}, {"frequency_cm-1": 254, "symmetry": "B2 (∥ b)", "relative_intensity": 20, "raman_active": true, "kinetic_energy": "S 99%", "motion": "bends S₅ groups"}, {"frequency_cm-1": 256, "symmetry": "B1 (∥ c)", "relative_intensity": 0, "raman_active": true, "kinetic_energy": "S 100%", "motion": "bends S₅ groups"}, {"frequency_cm-1": 268, "symmetry": "B2 (∥ b)", "relative_intensity": 2, "raman_active": true, "kinetic_energy": "S 100%", "motion": "bends S₅ groups"}, {"frequency_cm-1": 268, "symmetry": "A", "relative_intensity": null, "raman_active": true, "kinetic_energy": "S 100%", "motion": "bends S₅ groups"}, {"frequency_cm-1": 272, "symmetry": "B1 (∥ c)", "relative_intensity": 7, "raman_active": true, "kinetic_energy": "S 100%", "motion": "bends S₅ groups"}, {"frequency_cm-1": 272, "symmetry": "B3 (∥ a)", "relative_intensity": 7, "raman_active": true, "kinetic_energy": "S 100%", "motion": "bends S₅ groups"}, {"frequency_cm-1": 376, "symmetry": "B1 (∥ c)", "relative_intensity": 0, "raman_active": true, "kinetic_energy": "S 100%", "motion": "stretches S–S antisymmetrically"}, {"frequency_cm-1": 376, "symmetry": "B2 (∥ b)", "relative_intensity": 25, "raman_active": true, "kinetic_energy": "S 100%", "motion": "stretches S–S antisymmetrically"}, {"frequency_cm-1": 377, "symmetry": "B3 (∥ a)", "relative_intensity": 5, "raman_active": true, "kinetic_energy": "S 100%", "motion": "stretches S–S antisymmetrically"}, {"frequency_cm-1": 378, "symmetry": "A", "relative_intensity": null, "raman_active": true, "kinetic_energy": "S 100%", "motion": "stretches S–S antisymmetrically"}, {"frequency_cm-1": 414, "symmetry": "A", "relative_intensity": null, "raman_active": true, "kinetic_energy": "S 100%", "motion": "stretches S–S symmetrically"}, {"frequency_cm-1": 414, "symmetry": "B2 (∥ b)", "relative_intensity": 0, "raman_active": true, "kinetic_energy": "S 100%", "motion": "stretches S–S symmetrically"}, {"frequency_cm-1": 414, "symmetry": "B3 (∥ a)", "relative_intensity": 0, "raman_active": true, "kinetic_energy": "S 100%", "motion": "stretches S–S symmetrically"}, {"frequency_cm-1": 415, "symmetry": "B1 (∥ c)", "relative_intensity": 0, "raman_active": true, "kinetic_energy": "S 100%", "motion": "stretches S–S symmetrically"}, {"frequency_cm-1": 488, "symmetry": "B3 (∥ a)", "relative_intensity": 100, "raman_active": true, "kinetic_energy": "S 100%", "motion": "stretches S–S"}, {"frequency_cm-1": 488, "symmetry": "B1 (∥ c)", "relative_intensity": 30, "raman_active": true, "kinetic_energy": "S 100%", "motion": "stretches S–S"}, {"frequency_cm-1": 489, "symmetry": "A", "relative_intensity": null, "raman_active": true, "kinetic_energy": "S 100%", "motion": "stretches S–S"}, {"frequency_cm-1": 491, "symmetry": "B2 (∥ b)", "relative_intensity": 12, "raman_active": true, "kinetic_energy": "S 100%", "motion": "stretches S–S"}, {"frequency_cm-1": 500, "symmetry": "B1 (∥ c)", "relative_intensity": 55, "raman_active": true, "kinetic_energy": "S 100%", "motion": "stretches S–S"}, {"frequency_cm-1": 504, "symmetry": "B3 (∥ a)", "relative_intensity": 0, "raman_active": true, "kinetic_energy": "S 100%", "motion": "stretches S–S"}, {"frequency_cm-1": 505, "symmetry": "B2 (∥ b)", "relative_intensity": 2, "raman_active": true, "kinetic_energy": "S 100%", "motion": "stretches S–S"}, {"frequency_cm-1": 505, "symmetry": "A", "relative_intensity": null, "raman_active": true, "kinetic_energy": "S 100%", "motion": "stretches S–S"}]}, "ground_state": {"method": "r²SCAN+rVV10", "program": "dft", "energy_above_hull_meV_per_atom": 0, "magnetic_order": "none"}, "notes_on_the_results": {"notes": ["The Born charges, as means over directions and each element's atoms, are 1.23 for Rb and −0.49 for S. A line's dipole needn't follow from the mean Born charges, since their principal values run from −1.82 to 0.92 for S.", "The remaining notes are on the crystal's structure and ground state.", "Learned potentials relaxed some other structures of this formula and put them higher, and DFT didn't calculate them, so one may still be lower."]}, "run_times": {"this_property": ["r²SCAN+rVV10 finite-difference Γ-point phonons with their ground state (28 atoms, 18 k-points): 3.1 min on 16 vCPUs (AMD EPYC).", "r²SCAN DFPT permittivity and Born charges with their ground state (28 atoms, 18 k-points, further k-points of its own for the field's response): 46 s on 16 vCPUs (AMD EPYC).", "Together these used 61 vCPU-minutes."]}}